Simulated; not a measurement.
{"material": "amorphous Hf₁O₁.₇₁N₀.₁₉ on monolayer WSe₂", "family": "amorphous insulators on monolayer channels", "design": {"channel": "WSe2", "host": "Hf", "guest": null, "share": 0.3, "nitrogen": 0.1}, "what": "one periodic stack of amorphous Hf₁O₁.₇₁N₀.₁₉ and monolayer WSe₂, with two interfaces", "formula": "Hf41W12H8N8O74Se24", "method": "A stack is periodic, with one perfect trigonal prismatic sheet of 12 formula units between the two faces of a film of the insulator. The film was melted and quenched alone by the learned potential PET-MAD, with every mass set to 25 u, and four hydrogens on each face, which extra anions balance (two H₂O in an oxide). Restraints kept it within 21 Å, the anions apart, and each hydrogen on an anion near its face. That potential, with D3's dispersion, laid the sheet on the film and set the stack's height. Then r²SCAN+rVV10 relaxed its atoms for up to about eight steps at Γ, and r²SCAN at one other k-point lined up the sheet and the film's middle by the potentials at their atoms. The insulator's edges are medians over 6 cells of the glass alone, which PET-MAD quenched and r²SCAN relaxed. They are from PBE0 with 1/ε∞ of exact exchange, in one snapshot of PET-MAD's zero-point and 300 K vibrations. The sheet is cut from the 2H crystal, as r²SCAN+rVV10 relaxes that. Its edges are the free sheet's in HSE06, each moved as spin–orbit coupling moves r²SCAN's. The code is our DFT code, but for the crystal, the spin–orbit shifts and the glass's ε∞, which are VASP's.", "check_against_measurements": {"summary": "This method failed its check, against 20 barriers for holes by photoemission on MoS₂ and WS₂ of one or more layers. A change of insulator was 1.31 eV off (root mean square), where 0.5 was allowed and predicting no change gives 1.28. The values were 1.0 eV off, and the worst, one each of TiO₂ and ZnO, 2.5 eV. Three changes of channel on silica were 0.95 eV off, against 0.57. Six conduction edges by internal photoemission were from 0.4 eV too low to 1.4 eV too high. These figures are from before hydrogen was tethered to the anions in the melt. The channel's gap, which the barrier for electrons subtracts, is unchecked, as are the density, the permittivity and the bonds.", "properties": {}}, "caveats": ["The barriers rest on the dipoles of the film's faces, which the potential and the assumed amount of hydrogen set, and the standard errors leave that out. The potential feels no long-range field, and nothing keeps a film unpolarised. So a stack's barriers are for the film's middle, between faces whose own can differ by 2 eV. An insulator that is grown on a sheet may meet it quite differently, and its screening of the sheet's gap isn't included.", "A stack has a gap if r²SCAN gives it over 0.3 eV at its one k-point. The others are averaged in, and the mean is unsound if they are the majority.", "By our own rule, a cell is partly crystallised if its cations' strongest Bragg peak is over half a perfect crystal's. Glassy ones have 0.15 to 0.4 of it, and some lie between.", "The hybrid's gaps of these glasses can miss those of real films by about 2 eV either way. Silica's is 9.9 eV against a measured 8.9 (Afanas'ev and Stesmans, 2000).", "The quick quench leaves defects in some films, such as molecules of water, or silicon with under four anions."], "this_stack": {"electron_barrier_ev": 1.073, "hole_barrier_ev": 2.457, "r2scan_gap_at_one_k_point_ev": 2.287}, "mean_of_all_stacks": {"electron_barrier_ev": 1.568, "hole_barrier_ev": 1.964, "percent_with_a_gap": 100.0}, "partly_crystallised": false, "strongest_bragg_peak_of_the_cations": 0.38, "closest_pair_across_without_hydrogen": {"atoms": "Se–O", "angstrom": 2.94}, "hydrogens_on_no_anion": 0, "quench_ps": 13.8, "structure_from_learned_potential": {"lattice_angstrom": [[11.424, 0.0, 0.0], [-5.712, 9.894, 0.0], [0.0, 0.0, 24.538]], "sites_fractional": [["W", 0.1805, 0.672, 0.0612], ["Se", 0.8482, 0.339, 0.9936], ["Se", 0.8461, 0.3387, 0.1297], ["W", 0.3478, 0.0048, 0.0611], ["Se", 0.0136, 0.672, 0.9936], ["Se", 0.0132, 0.6712, 0.1288], ["W", 0.1803, 0.1727, 0.0621], ["Se", 0.8466, 0.8387, 0.9942], ["Se", 0.8466, 0.8384, 0.1292], ["W", 0.3473, 0.5056, 0.0614], ["Se", 0.0143, 0.1744, 0.9951], ["Se", 0.0134, 0.1722, 0.1299], ["W", 0.5149, 0.8387, 0.0604], ["Se", 0.18, 0.5049, 0.994], ["Se", 0.1815, 0.5069, 0.1295], ["W", 0.514, 0.3391, 0.0614], ["Se", 0.1806, 0.0058, 0.9946], ["Se", 0.1808, 0.0045, 0.1291], ["W", 0.6796, 0.6714, 0.0614], ["Se", 0.3464, 0.3377, 0.9942], ["Se", 0.3476, 0.3393, 0.1293], ["W", 0.847, 0.0059, 0.0617], ["Se", 0.5135, 0.6707, 0.993], ["Se", 0.5137, 0.6725, 0.129], ["W", 0.6816, 0.1721, 0.0611], ["Se", 0.3471, 0.8384, 0.993], ["Se", 0.349, 0.8387, 0.1278], ["W", 0.8464, 0.5047, 0.0613], ["Se", 0.5141, 0.1721, 0.9935], ["Se", 0.5144, 0.1716, 0.1282], ["W", 0.013, 0.8377, 0.0616], ["Se", 0.6802, 0.5051, 0.9934], ["Se", 0.68, 0.5052, 0.1292], ["W", 0.0136, 0.3397, 0.0624], ["Se", 0.682, 0.0059, 0.993], ["Se", 0.6799, 0.0049, 0.129], ["O", 0.8813, 0.4165, 0.6377], ["N", 0.8969, 0.7495, 0.5803], ["O", 0.2335, 0.4598, 0.7551], ["Hf", 0.5288, 0.3803, 0.5325], ["O", 0.5747, 0.5687, 0.833], ["N", 0.2761, 0.8527, 0.6166], ["O", 0.5022, 0.3626, 0.3788], ["O", 0.609, 0.7685, 0.7612], ["Hf", 0.3902, 0.2101, 0.3286], ["O", 0.0084, 0.96, 0.6739], ["O", 0.2509, 0.6555, 0.4645], ["O", 0.0338, 0.2518, 0.8127], ["Hf", 0.6936, 0.2653, 0.6006], ["O", 0.6888, 0.5385, 0.6698], ["N", 0.3533, 0.725, 0.7045], ["Hf", 0.7719, 0.9612, 0.7244], ["Hf", 0.8286, 0.4718, 0.7163], ["O", 0.468, 0.5019, 0.7313], ["O", 0.2315, 0.2448, 0.3295], ["O", 0.7319, 0.4373, 0.5621], ["O", 0.0186, 0.0389, 0.8959], ["Hf", 0.5397, 0.5374, 0.413], ["Hf", 0.8891, 0.7046, 0.3742], ["Hf", 0.5084, 0.3456, 0.6875], ["O", 0.4196, 0.476, 0.4895], ["O", 0.5039, 0.2666, 0.6062], ["Hf", 0.997, 0.8278, 0.5009], ["Hf", 0.2439, 0.7103, 0.5498], ["O", 0.2666, 0.7756, 0.3611], ["O", 0.0657, 0.7008, 0.5278], ["Hf", 0.5448, 0.0272, 0.4983], ["O", 0.7252, 0.0267, 0.5052], ["Hf", 0.1676, 0.3856, 0.3485], ["O", 0.6874, 0.7978, 0.5472], ["Hf", 0.7507, 0.8725, 0.4683], ["O", 0.2573, 0.0379, 0.3652], ["O", 0.7845, 0.7767, 0.7026], ["Hf", 0.1315, 0.1432, 0.5124], ["Hf", 0.4801, 0.6428, 0.5437], ["O", 0.8616, 0.6433, 0.7671], ["Hf", 0.2874, 0.036, 0.7751], ["O", 0.5488, 0.1799, 0.3617], ["O", 0.8301, 0.7553, 0.454], ["O", 0.7579, 0.2174, 0.4259], ["O", 0.9301, 0.9769, 0.519], ["Hf", 0.4091, 0.7417, 0.3985], ["O", 0.968, 0.4581, 0.5271], ["O", 0.8895, 0.0257, 0.4211], ["Hf", 0.0694, 0.1, 0.8203], ["O", 0.9448, 0.1514, 0.7057], ["N", 0.5662, 0.2157, 0.4981], ["O", 0.1413, 0.9738, 0.5534], ["O", 0.8417, 0.4953, 0.415], ["O", 0.5723, 0.5463, 0.5773], ["O", 0.3337, 0.3429, 0.6575], ["Hf", 0.7252, 0.7148, 0.6206], ["O", 0.8384, 0.2085, 0.5875], ["Hf", 0.617, 0.1432, 0.7458], ["N", 0.0614, 0.7538, 0.4286], ["Hf", 0.3778, 0.534, 0.8133], ["Hf", 0.3337, 0.5188, 0.6798], ["Hf", 0.838, 0.036, 0.5757], ["O", 0.1228, 0.0048, 0.4524], ["Hf", 0.4681, 0.8622, 0.6367], ["O", 0.6329, 0.4731, 0.4645], ["O", 0.1628, 0.508, 0.2943], ["O", 0.172, 0.8701, 0.7187], ["O", 0.4872, 0.6791, 0.6296], ["O", 0.9974, 0.2059, 0.3544], ["Hf", 0.9275, 0.221, 0.4312], ["O", 0.9041, 0.952, 0.7798], ["O", 0.6904, 0.6435, 0.3642], ["Hf", 0.9205, 0.576, 0.5867], ["N", 0.2574, 0.5238, 0.5535], ["O", 0.3265, 0.2209, 0.5324], ["O", 0.4364, 0.9926, 0.7919], ["Hf", 0.2253, 0.4481, 0.4727], ["Hf", 0.0162, 0.3344, 0.7451], ["O", 0.6426, 0.4187, 0.7569], ["Hf", 0.6684, 0.616, 0.7535], ["O", 0.5375, 0.0555, 0.5849], ["O", 0.9781, 0.6832, 0.6657], ["Hf", 0.4829, 0.8429, 0.7702], ["O", 0.4629, 0.9287, 0.426], ["O", 0.8212, 0.3051, 0.7552], ["O", 0.3839, 0.702, 0.8267], ["O", 0.9716, 0.8931, 0.3472], ["O", 0.5504, 0.7262, 0.4521], ["Hf", 0.2535, 0.9091, 0.4222], ["O", 0.2882, 0.1622, 0.8385], ["O", 0.2493, 0.0839, 0.6393], ["Hf", 0.1391, 0.1741, 0.6699], ["Hf", 0.6561, 0.3205, 0.4251], ["O", 0.3277, 0.9454, 0.5038], ["O", 0.1271, 0.3771, 0.6631], ["O", 0.7449, 0.9185, 0.6381], ["Hf", 0.0443, 0.3782, 0.5862], ["O", 0.6851, 0.0235, 0.7846], ["O", 0.0348, 0.5298, 0.7324], ["O", 0.6607, 0.2817, 0.6797], ["O", 0.1854, 0.142, 0.7462], ["O", 0.209, 0.7894, 0.2377], ["O", 0.117, 0.5883, 0.6135], ["O", 0.345, 0.5231, 0.3934], ["O", 0.045, 0.2797, 0.5089], ["O", 0.4294, 0.2125, 0.2528], ["O", 0.0988, 0.92, 0.81], ["O", 0.4526, 0.8125, 0.5473], ["O", 0.2864, 0.4223, 0.876], ["Hf", 0.1657, 0.6943, 0.6882], ["N", 0.5849, 0.9927, 0.6939], ["Hf", 0.3559, 0.0741, 0.5752], ["O", 0.1742, 0.2513, 0.4385], ["Hf", 0.1417, 0.6699, 0.2999], ["O", 0.0495, 0.1634, 0.5927], ["Hf", 0.0169, 0.5575, 0.4528], ["Hf", 0.9783, 0.8369, 0.7447], ["O", 0.9638, 0.6363, 0.316], ["O", 0.4433, 0.174, 0.7299], ["N", 0.0708, 0.4273, 0.4142], ["O", 0.5309, 0.7783, 0.3381], ["Hf", 0.0924, 0.8812, 0.6281], ["Hf", 0.0766, 0.0732, 0.3782], ["H", 0.6015, 0.7628, 0.3251], ["H", 0.5656, 0.1056, 0.3587], ["H", 0.1859, 0.8531, 0.223], ["H", 0.4693, 0.2048, 0.2195], ["H", 0.191, 0.3796, 0.8833], ["H", 0.011, 0.9534, 0.9046], ["H", 0.302, 0.148, 0.8761], ["H", 0.579, 0.4935, 0.8487]]}, "structure_after_r2scan": {"lattice_angstrom": [[11.424, 0.0, 0.0], [-5.712, 9.894, 0.0], [0.0, 0.0, 24.538]], "sites_fractional": [["W", 0.2091, 0.7024, 0.0597], ["Se", 0.8763, 0.3687, 0.9917], ["Se", 0.8751, 0.3688, 0.128], ["W", 0.3756, 0.0344, 0.0596], ["Se", 0.0418, 0.7017, 0.9915], ["Se", 0.0411, 0.701, 0.1273], ["W", 0.2089, 0.2024, 0.06], ["Se", 0.8729, 0.8669, 0.9926], ["Se", 0.8752, 0.8684, 0.1279], ["W", 0.3751, 0.5351, 0.0599], ["Se", 0.0427, 0.2042, 0.9923], ["Se", 0.0424, 0.2023, 0.1283], ["W", 0.5428, 0.8689, 0.0592], ["Se", 0.2087, 0.5354, 0.9918], ["Se", 0.2095, 0.5367, 0.1283], ["W", 0.5418, 0.3689, 0.06], ["Se", 0.2095, 0.0358, 0.9921], ["Se", 0.2086, 0.0344, 0.1278], ["W", 0.7078, 0.7008, 0.0602], ["Se", 0.3755, 0.3684, 0.9918], ["Se", 0.3753, 0.3689, 0.1282], ["W", 0.8759, 0.0359, 0.0598], ["Se", 0.5417, 0.701, 0.9915], ["Se", 0.5416, 0.7022, 0.1278], ["W", 0.7098, 0.2017, 0.0596], ["Se", 0.3756, 0.8684, 0.9911], ["Se", 0.377, 0.8687, 0.1273], ["W", 0.8746, 0.5347, 0.0596], ["Se", 0.5425, 0.2021, 0.9918], ["Se", 0.5427, 0.2015, 0.1271], ["W", 0.0415, 0.8681, 0.0597], ["Se", 0.708, 0.5349, 0.9916], ["Se", 0.7086, 0.5348, 0.1282], ["W", 0.0426, 0.3697, 0.0605], ["Se", 0.71, 0.0356, 0.9912], ["Se", 0.7089, 0.035, 0.1277], ["O", 0.8732, 0.4074, 0.638], ["N", 0.8873, 0.7412, 0.5816], ["O", 0.2253, 0.4511, 0.7542], ["Hf", 0.52, 0.3702, 0.5323], ["O", 0.5643, 0.5599, 0.8342], ["N", 0.2675, 0.8457, 0.6176], ["O", 0.4985, 0.3572, 0.3759], ["O", 0.6025, 0.7622, 0.7629], ["Hf", 0.3815, 0.2008, 0.328], ["O", 0.0003, 0.9519, 0.6758], ["O", 0.2415, 0.6452, 0.4656], ["O", 0.0227, 0.245, 0.8125], ["Hf", 0.6861, 0.2562, 0.6016], ["O", 0.6825, 0.5302, 0.6697], ["N", 0.3467, 0.7167, 0.7039], ["Hf", 0.7642, 0.9536, 0.7252], ["Hf", 0.8214, 0.4652, 0.7169], ["O", 0.4608, 0.4954, 0.7313], ["O", 0.2256, 0.239, 0.3306], ["O", 0.7242, 0.4275, 0.5623], ["O", 0.0245, 0.0406, 0.8968], ["Hf", 0.5306, 0.5276, 0.4125], ["Hf", 0.8826, 0.6979, 0.3747], ["Hf", 0.501, 0.3374, 0.6872], ["O", 0.4116, 0.4675, 0.4898], ["O", 0.4964, 0.2574, 0.6063], ["Hf", 0.9879, 0.8193, 0.5014], ["Hf", 0.2346, 0.7026, 0.5503], ["O", 0.2546, 0.7638, 0.3625], ["O", 0.0551, 0.6914, 0.5286], ["Hf", 0.5358, 0.0188, 0.4988], ["O", 0.7186, 0.0208, 0.504], ["Hf", 0.1582, 0.3775, 0.3484], ["O", 0.6804, 0.7926, 0.5476], ["Hf", 0.7419, 0.863, 0.4683], ["O", 0.2499, 0.0314, 0.3661], ["O", 0.7751, 0.7679, 0.7039], ["Hf", 0.1242, 0.1329, 0.5137], ["Hf", 0.4724, 0.6335, 0.5438], ["O", 0.8532, 0.6352, 0.768], ["Hf", 0.2806, 0.0287, 0.7754], ["O", 0.5382, 0.1687, 0.3616], ["O", 0.8207, 0.7451, 0.4551], ["O", 0.7512, 0.2119, 0.4243], ["O", 0.9214, 0.9676, 0.5188], ["Hf", 0.3973, 0.7309, 0.3998], ["O", 0.9612, 0.4494, 0.527], ["O", 0.8826, 0.0161, 0.4219], ["Hf", 0.0655, 0.0977, 0.8204], ["O", 0.9367, 0.1438, 0.7059], ["N", 0.557, 0.2068, 0.4967], ["O", 0.1314, 0.9649, 0.5548], ["O", 0.8343, 0.4892, 0.4153], ["O", 0.5664, 0.5383, 0.5767], ["O", 0.3262, 0.3348, 0.6576], ["Hf", 0.7146, 0.706, 0.6219], ["O", 0.8301, 0.1991, 0.5876], ["Hf", 0.6088, 0.1352, 0.7466], ["N", 0.054, 0.7464, 0.4298], ["Hf", 0.3661, 0.5204, 0.8134], ["Hf", 0.3259, 0.5101, 0.6798], ["Hf", 0.8291, 0.0259, 0.5757], ["O", 0.1173, 0.9959, 0.4535], ["Hf", 0.4639, 0.8538, 0.6377], ["O", 0.622, 0.4618, 0.4638], ["O", 0.1521, 0.5, 0.2951], ["O", 0.1633, 0.8614, 0.72], ["O", 0.4846, 0.6707, 0.6304], ["O", 0.9898, 0.1969, 0.3558], ["Hf", 0.9172, 0.21, 0.4322], ["O", 0.8982, 0.9475, 0.7806], ["O", 0.6832, 0.6383, 0.3653], ["Hf", 0.9107, 0.5673, 0.5874], ["N", 0.2504, 0.5159, 0.5545], ["O", 0.3188, 0.2114, 0.5332], ["O", 0.4284, 0.9842, 0.7919], ["Hf", 0.2159, 0.4364, 0.4737], ["Hf", 0.0071, 0.3267, 0.7448], ["O", 0.6344, 0.4109, 0.7571], ["Hf", 0.6598, 0.607, 0.7554], ["O", 0.5297, 0.0473, 0.585], ["O", 0.97, 0.675, 0.6665], ["Hf", 0.4751, 0.8333, 0.7716], ["O", 0.4527, 0.9187, 0.4269], ["O", 0.8129, 0.2978, 0.7555], ["O", 0.3713, 0.6881, 0.8256], ["O", 0.9655, 0.8863, 0.3489], ["O", 0.5406, 0.7174, 0.4532], ["Hf", 0.2453, 0.9024, 0.423], ["O", 0.2848, 0.1561, 0.8384], ["O", 0.2404, 0.0756, 0.6404], ["Hf", 0.1313, 0.1664, 0.6703], ["Hf", 0.6475, 0.3123, 0.4238], ["O", 0.3184, 0.9359, 0.5051], ["O", 0.1187, 0.3676, 0.6629], ["O", 0.7367, 0.9107, 0.6386], ["Hf", 0.0357, 0.3702, 0.5867], ["O", 0.6751, 0.0149, 0.7852], ["O", 0.027, 0.5224, 0.7325], ["O", 0.6527, 0.2735, 0.6802], ["O", 0.1783, 0.1359, 0.7467], ["O", 0.2161, 0.7897, 0.2391], ["O", 0.1082, 0.5806, 0.6141], ["O", 0.3348, 0.5126, 0.3939], ["O", 0.0389, 0.2711, 0.5102], ["O", 0.4117, 0.1878, 0.2522], ["O", 0.092, 0.9153, 0.8105], ["O", 0.4438, 0.803, 0.5487], ["O", 0.2615, 0.4006, 0.8721], ["Hf", 0.1589, 0.688, 0.6888], ["N", 0.5806, 0.9858, 0.6942], ["Hf", 0.3461, 0.063, 0.5769], ["O", 0.1668, 0.2402, 0.44], ["Hf", 0.137, 0.6651, 0.2989], ["O", 0.0397, 0.1507, 0.5935], ["Hf", 0.0088, 0.5483, 0.4528], ["Hf", 0.9701, 0.8298, 0.7464], ["O", 0.961, 0.6336, 0.3168], ["O", 0.4352, 0.1663, 0.7298], ["N", 0.0626, 0.4166, 0.4155], ["O", 0.5192, 0.7659, 0.3397], ["Hf", 0.0818, 0.8725, 0.6291], ["Hf", 0.0714, 0.0673, 0.3792], ["H", 0.5892, 0.7506, 0.3259], ["H", 0.5534, 0.0932, 0.3585], ["H", 0.2132, 0.8653, 0.2236], ["H", 0.4638, 0.1965, 0.2202], ["H", 0.1655, 0.3653, 0.8762], ["H", 0.0241, 0.9581, 0.9053], ["H", 0.2969, 0.1452, 0.8766], ["H", 0.574, 0.4928, 0.8544]]}, "definitions": "The barrier for holes is the channel's valence edge less the insulator's, and that for electrons is the insulator's conduction edge less the channel's. By our own rule, the glass's valence edge passes over one filled level for every 20 anions, which in oxides usually puts it 0.2 to 0.7 eV under the highest, and with nitrogen can put it further. Its conduction edge passes over up to as many empty levels that are spread over fewer than ten atoms.", "run_times": ["r²SCAN and HSE06 on the channel in our DFT code, 2 runs (3 to 12 atoms): 24 to 45 s each on 16 vCPUs (AMD EPYC, Intel Xeon).", "melt, quench and vibrations of the glass with PET-MAD, 6 runs (99 atoms): 1,754 to 2,446 s each on 4 vCPUs (AMD EPYC).", "r²SCAN relaxation of the glass in our DFT code, 6 runs (99 atoms): 129 to 827 s each on 16 vCPUs (AMD EPYC, Intel Xeon).", "levels of the glass in our DFT code, once with HSE06 and twice with dielectric-dependent PBE0, 6 runs (99 atoms): 423 to 873 s each on 16 vCPUs (AMD EPYC, Intel Xeon).", "melt and quench of the film with PET-MAD, 16 runs (131 atoms): 1,026 to 1,591 s each on 4 vCPUs (AMD EPYC, Intel Xeon).", "relaxation of the sheet on the film with PET-MAD and D3, 16 runs (167 atoms): 331 to 886 s each on 4 vCPUs (AMD EPYC).", "r²SCAN+rVV10 relaxation of the stack in our DFT code, 16 runs (167 atoms): 111 to 296 s each on 16 vCPUs (AMD EPYC, Intel Xeon)."]}